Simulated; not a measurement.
{"material": "amorphous La₁O₁.₀₉N₀.₂₇ on Si", "family": "amorphous insulators on silicon, germanium and other cubic channels", "design": {"channel": "Si", "host": "La", "guest": null, "share": 0.3, "nitrogen": 0.2}, "what": "one periodic stack of amorphous La₁O₁.₀₉N₀.₂₇ and Si(001), with two interfaces", "formula": "La43N15O58Si88", "method": "A stack is periodic, with two abrupt interfaces on Si(001), and has no native oxide, interlayer, hydrogen or fixed charge. The insulator has just enough extra anions to take the electrons of the faces' cut bonds. The insulator was melted and quenched between the faces by the learned potential PET-MAD, with every mass set to 25 u, under restraints that keep the channel whole, its back bonds free of anions, the anions apart and the film unpolarised. Then r²SCAN relaxed it for up to about eight steps at one k-point, with the channel's inner planes held, and lined up the two sides by the potentials at their atoms. The insulator's edges are medians over 6 cells of the glass alone, which PET-MAD quenched and r²SCAN relaxed. They are from PBE0 with 1/ε∞ of exact exchange, in one snapshot of PET-MAD's zero-point and 300 K vibrations. The channel's edges are HSE06's at r²SCAN's lattice, with the valence edge raised as spin–orbit coupling raises r²SCAN's. The code is our DFT code, but for the channel's lattice and spin–orbit shift and the glass's ε∞, which are VASP's.", "check_against_measurements": {"summary": "This method failed its check, against internal photoemission from one group on 12 channels and photoemission from seven groups on silicon. Between channels, a change in the insulator's conduction edge over the channel's valence edge was 0.68 eV off (root mean square), where 0.5 was allowed and predicting no change gives 0.70. A change of insulator was 0.69 eV off for electrons, against 0.64, and 0.87 for holes, against 0.92. Without silica, both were about twice as far off as predicting no change. Against internal photoemission, the conduction edges of insulators other than silica lay 0.5 eV too low on silicon, on average, and 0.5 eV too high on germanium. Barriers for holes were 0.7 eV too high on average, and Al₂O₃'s and HfO₂'s on silicon 0.9 to 2.3 eV too high. Nine of the alloy channels weren't compared, SiGe among them. The channel's gap, which the barrier for electrons subtracts, is unchecked, as are the density, the permittivity and the bonds.", "properties": {}}, "caveats": ["The potential feels no long-range field, and it sets where the ions near the interface end up, and so the interface's dipole. Melting eight pairs again in r²SCAN moved their mean barriers by up to 0.7 eV, and the standard errors leave that out.", "A stack has a gap if r²SCAN gives it over 0.3 eV at its one k-point. The others are averaged in, and the mean is unsound if they are the majority.", "By our own rule, a cell is partly crystallised if its cations' strongest Bragg peak is over half a perfect crystal's. Glassy ones have 0.15 to 0.4 of it, and some lie between.", "The hybrid's gaps of these glasses can miss those of real films by about 2 eV either way. Silica's is 9.9 eV against a measured 8.9 (Afanas'ev and Stesmans, 2000)."], "against_photoemission": "This very pair wasn't compared. In the check's AlLaO₃ on Si, the insulator's conduction edge over the channel's valence edge is within 0.1 eV of one group's measured value, and the barrier for holes is 0.36 eV above what follows from that group's gap of the insulator. In the check's LaLuO₃ on Si, the insulator's conduction edge over the channel's valence edge is 0.12 eV below one group's measured value, and the barrier for holes is 0.21 eV above what follows from that group's gap of the insulator. In the check's LaScO₃ on Si, the insulator's conduction edge over the channel's valence edge is 0.18 eV below one group's measured value, and the barrier for holes is within 0.1 eV of what follows from that group's gap of the insulator. Nitrogen moves the valence edge, and this design may miss by another amount.", "this_stack": {"electron_barrier_ev": 0.851, "hole_barrier_ev": 1.24, "r2scan_gap_at_one_k_point_ev": 0.028}, "mean_of_all_stacks": {"electron_barrier_ev": 1.034, "hole_barrier_ev": 1.057, "percent_with_a_gap": 60.0}, "partly_crystallised": false, "strongest_bragg_peak_of_the_cations": 0.404, "mean_atom_of_the_channel_faces": {"bonds_to_insulator_anions": 1.875, "bonds_to_insulator_cations": 0.0, "bonds_along_the_face": 0.125, "share_with_under_four_bonds": 0.0}, "largest_force_left_ev_angstrom": 0.615, "quench_ps": 13.8, "structure_from_learned_potential": {"lattice_angstrom": [[10.88, 0.0, 0.0], [0.0, 10.88, 0.0], [0.0, 0.0, 33.455]], "sites_fractional": [["Si", 0.0201, 0.0299, 0.4107], ["Si", 0.2363, 0.2327, 0.4018], ["Si", 0.0304, 0.5029, 0.4039], ["Si", 0.2244, 0.7419, 0.4051], ["Si", 0.5308, 0.0013, 0.4124], ["Si", 0.717, 0.2267, 0.4119], ["Si", 0.5182, 0.5254, 0.4093], ["Si", 0.7392, 0.7255, 0.4081], ["Si", 0.1326, 0.3709, 0.3607], ["Si", 0.3826, 0.1107, 0.3689], ["Si", 0.1167, 0.8843, 0.3669], ["Si", 0.378, 0.6343, 0.368], ["Si", 0.6161, 0.3703, 0.3682], ["Si", 0.8725, 0.1325, 0.3708], ["Si", 0.6334, 0.8712, 0.3675], ["Si", 0.8755, 0.614, 0.3667], ["Si", 0.9956, 0.2482, 0.3252], ["Si", 0.2508, 0.999, 0.326], ["Si", 0.9965, 0.7492, 0.3265], ["Si", 0.2579, 0.505, 0.3248], ["Si", 0.4954, 0.2461, 0.3263], ["Si", 0.7549, 0.0021, 0.3273], ["Si", 0.503, 0.7538, 0.3259], ["Si", 0.7458, 0.4937, 0.3263], ["Si", 0.125, 0.125, 0.2846], ["Si", 0.375, 0.375, 0.2846], ["Si", 0.125, 0.625, 0.2846], ["Si", 0.375, 0.875, 0.2846], ["Si", 0.625, 0.125, 0.2846], ["Si", 0.875, 0.375, 0.2846], ["Si", 0.625, 0.625, 0.2846], ["Si", 0.875, 0.875, 0.2846], ["Si", 0.0, 0.0, 0.2439], ["Si", 0.25, 0.25, 0.2439], ["Si", 0.0, 0.5, 0.2439], ["Si", 0.25, 0.75, 0.2439], ["Si", 0.5, 0.0, 0.2439], ["Si", 0.75, 0.25, 0.2439], ["Si", 0.5, 0.5, 0.2439], ["Si", 0.75, 0.75, 0.2439], ["Si", 0.125, 0.375, 0.2033], ["Si", 0.375, 0.125, 0.2033], ["Si", 0.125, 0.875, 0.2033], ["Si", 0.375, 0.625, 0.2033], ["Si", 0.625, 0.375, 0.2033], ["Si", 0.875, 0.125, 0.2033], ["Si", 0.625, 0.875, 0.2033], ["Si", 0.875, 0.625, 0.2033], ["Si", 0.0, 0.25, 0.1626], ["Si", 0.25, 0.0, 0.1626], ["Si", 0.0, 0.75, 0.1626], ["Si", 0.25, 0.5, 0.1626], ["Si", 0.5, 0.25, 0.1626], ["Si", 0.75, 0.0, 0.1626], ["Si", 0.5, 0.75, 0.1626], ["Si", 0.75, 0.5, 0.1626], ["Si", 0.125, 0.125, 0.122], ["Si", 0.375, 0.375, 0.122], ["Si", 0.125, 0.625, 0.122], ["Si", 0.375, 0.875, 0.122], ["Si", 0.625, 0.125, 0.122], ["Si", 0.875, 0.375, 0.122], ["Si", 0.625, 0.625, 0.122], ["Si", 0.875, 0.875, 0.122], ["Si", 0.0029, 0.0001, 0.0803], ["Si", 0.2486, 0.2495, 0.0794], ["Si", 0.0054, 0.4936, 0.0804], ["Si", 0.2511, 0.7475, 0.0819], ["Si", 0.5005, 0.003, 0.0827], ["Si", 0.7493, 0.2505, 0.0803], ["Si", 0.5056, 0.5007, 0.0795], ["Si", 0.7504, 0.745, 0.0808], ["Si", 0.1277, 0.3726, 0.0354], ["Si", 0.3781, 0.1226, 0.04], ["Si", 0.1333, 0.874, 0.0404], ["Si", 0.3805, 0.6319, 0.0402], ["Si", 0.6337, 0.3783, 0.0368], ["Si", 0.8722, 0.1222, 0.0403], ["Si", 0.6243, 0.8788, 0.0433], ["Si", 0.8786, 0.6169, 0.0412], ["Si", 0.9806, 0.2491, 0.9955], ["Si", 0.2963, 0.9559, 0.0018], ["Si", 0.9851, 0.7662, 0.0033], ["Si", 0.2783, 0.4969, 0.9963], ["Si", 0.4827, 0.2709, 0.9999], ["Si", 0.7664, 0.9758, 0.9997], ["Si", 0.4627, 0.8021, 0.0043], ["Si", 0.7808, 0.4818, 0.9923], ["O", 0.984, 0.9883, 0.4555], ["N", 0.5854, 0.8171, 0.7625], ["O", 0.6878, 0.112, 0.5289], ["O", 0.1254, 0.6251, 0.4091], ["O", 0.6326, 0.0817, 0.8752], ["N", 0.6442, 0.3929, 0.8117], ["La", 0.3687, 0.0374, 0.669], ["La", 0.6593, 0.8674, 0.8336], ["N", 0.7101, 0.0101, 0.9542], ["La", 0.2266, 0.5288, 0.4703], ["O", 0.7844, 0.4277, 0.6187], ["N", 0.8734, 0.8663, 0.9928], ["La", 0.0131, 0.1973, 0.702], ["O", 0.3268, 0.0954, 0.6076], ["N", 0.2511, 0.5446, 0.9497], ["N", 0.7568, 0.5456, 0.948], ["O", 0.5296, 0.8981, 0.6696], ["La", 0.829, 0.1028, 0.9051], ["O", 0.6413, 0.7178, 0.8849], ["La", 0.825, 0.7548, 0.7428], ["La", 0.4927, 0.2647, 0.471], ["O", 0.2249, 0.5072, 0.6024], ["O", 0.2816, 0.2973, 0.4435], ["La", 0.9586, 0.0296, 0.8051], ["La", 0.4437, 0.5126, 0.8063], ["La", 0.344, 0.8867, 0.5063], ["O", 0.252, 0.8498, 0.6362], ["La", 0.4828, 0.7095, 0.7092], ["O", 0.6357, 0.6168, 0.4217], ["N", 0.142, 0.9024, 0.5398], ["La", 0.7975, 0.2685, 0.5578], ["O", 0.2547, 0.6658, 0.8087], ["O", 0.0136, 0.1811, 0.9537], ["La", 0.4141, 0.6963, 0.9021], ["O", 0.3553, 0.1199, 0.5105], ["O", 0.7804, 0.5577, 0.7188], ["O", 0.1435, 0.3865, 0.8899], ["N", 0.4809, 0.605, 0.6394], ["O", 0.7999, 0.9426, 0.7036], ["La", 0.4974, 0.1451, 0.569], ["La", 0.0011, 0.8077, 0.495], ["La", 0.9343, 0.5061, 0.6693], ["N", 0.8392, 0.4747, 0.5339], ["O", 0.3768, 0.3775, 0.9909], ["O", 0.4382, 0.8571, 0.856], ["La", 0.5185, 0.2073, 0.8327], ["O", 0.1472, 0.926, 0.8423], ["La", 0.0136, 0.7197, 0.8341], ["O", 0.3725, 0.5084, 0.7294], ["O", 0.4578, 0.3364, 0.6153], ["O", 0.8704, 0.9172, 0.8764], ["O", 0.4892, 0.2007, 0.6989], ["O", 0.0069, 0.5153, 0.7917], ["La", 0.1561, 0.723, 0.5849], ["La", 0.4575, 0.7934, 0.6078], ["O", 0.747, 0.0369, 0.7943], ["O", 0.4907, 0.9246, 0.4528], ["La", 0.7978, 0.9838, 0.6385], ["La", 0.1679, 0.0612, 0.8963], ["O", 0.8005, 0.76, 0.4511], ["La", 0.3288, 0.4495, 0.6584], ["O", 0.2066, 0.085, 0.7151], ["La", 0.6966, 0.5191, 0.8773], ["O", 0.1312, 0.1339, 0.4202], ["N", 0.3213, 0.3389, 0.8076], ["O", 0.8244, 0.8056, 0.5393], ["O", 0.7363, 0.3123, 0.452], ["La", 0.1075, 0.8736, 0.6962], ["O", 0.887, 0.3671, 0.9836], ["La", 0.0324, 0.5061, 0.9348], ["O", 0.6911, 0.1598, 0.6188], ["La", 0.6422, 0.3297, 0.6579], ["O", 0.0228, 0.8554, 0.7651], ["N", 0.0198, 0.4497, 0.4513], ["O", 0.0234, 0.6767, 0.7008], ["La", 0.3326, 0.2453, 0.7458], ["N", 0.9973, 0.03, 0.6483], ["O", 0.2453, 0.7673, 0.453], ["La", 0.0606, 0.4416, 0.5583], ["O", 0.9904, 0.2231, 0.7719], ["O", 0.2455, 0.3889, 0.522], ["O", 0.119, 0.392, 0.6943], ["O", 0.5005, 0.794, 0.9569], ["O", 0.2866, 0.7838, 0.7289], ["La", 0.1551, 0.1913, 0.4952], ["N", 0.4725, 0.5031, 0.8786], ["La", 0.4129, 0.4789, 0.5635], ["La", 0.684, 0.9311, 0.5005], ["O", 0.3573, 0.6988, 0.5531], ["O", 0.1015, 0.6274, 0.5201], ["O", 0.0127, 0.1591, 0.8589], ["O", 0.82, 0.7348, 0.8101], ["O", 0.3555, 0.152, 0.8845], ["La", 0.3167, 0.8751, 0.7999], ["O", 0.0176, 0.7075, 0.9595], ["O", 0.9281, 0.609, 0.884], ["O", 0.4425, 0.0891, 0.7802], ["O", 0.5407, 0.3316, 0.5333], ["N", 0.6246, 0.1134, 0.4307], ["La", 0.1717, 0.5916, 0.7477], ["O", 0.2813, 0.9826, 0.9537], ["O", 0.5106, 0.225, 0.9549], ["N", 0.0216, 0.226, 0.552], ["O", 0.523, 0.917, 0.5491], ["O", 0.827, 0.306, 0.7012], ["La", 0.1211, 0.0599, 0.5898], ["La", 0.785, 0.6181, 0.5772], ["La", 0.3461, 0.3663, 0.9131], ["O", 0.9711, 0.6147, 0.6063], ["La", 0.8147, 0.4022, 0.7671], ["O", 0.4601, 0.481, 0.4519], ["La", 0.103, 0.3414, 0.826], ["La", 0.6221, 0.0184, 0.7387], ["La", 0.8167, 0.5014, 0.4669], ["La", 0.5045, 0.024, 0.9281], ["La", 0.8081, 0.7679, 0.9304]]}, "structure_after_r2scan": {"lattice_angstrom": [[10.88, 0.0, 0.0], [0.0, 10.88, 0.0], [0.0, 0.0, 33.455]], "sites_fractional": [["Si", 0.0186, 0.0304, 0.4108], ["Si", 0.2348, 0.2348, 0.4021], ["Si", 0.034, 0.5012, 0.406], ["Si", 0.2243, 0.7429, 0.4049], ["Si", 0.5198, 0.0118, 0.4126], ["Si", 0.7118, 0.2356, 0.4121], ["Si", 0.5126, 0.5281, 0.4095], ["Si", 0.7337, 0.7291, 0.4093], ["Si", 0.1305, 0.3722, 0.3606], ["Si", 0.3782, 0.1145, 0.3675], ["Si", 0.1155, 0.8849, 0.3667], ["Si", 0.3765, 0.6364, 0.3669], ["Si", 0.6137, 0.3758, 0.3674], ["Si", 0.8694, 0.1349, 0.3713], ["Si", 0.6282, 0.8761, 0.3688], ["Si", 0.8761, 0.6166, 0.3687], ["Si", 0.9947, 0.2476, 0.3255], ["Si", 0.2493, 0.9986, 0.3256], ["Si", 0.9963, 0.7487, 0.327], ["Si", 0.2572, 0.5049, 0.3249], ["Si", 0.4958, 0.2473, 0.3262], ["Si", 0.7533, 0.0027, 0.328], ["Si", 0.504, 0.755, 0.3259], ["Si", 0.7474, 0.4967, 0.3268], ["Si", 0.125, 0.125, 0.2846], ["Si", 0.375, 0.375, 0.2846], ["Si", 0.125, 0.625, 0.2846], ["Si", 0.375, 0.875, 0.2846], ["Si", 0.625, 0.125, 0.2846], ["Si", 0.875, 0.375, 0.2846], ["Si", 0.625, 0.625, 0.2846], ["Si", 0.875, 0.875, 0.2846], ["Si", 0.0, 0.0, 0.2439], ["Si", 0.25, 0.25, 0.2439], ["Si", 0.0, 0.5, 0.2439], ["Si", 0.25, 0.75, 0.2439], ["Si", 0.5, 0.0, 0.2439], ["Si", 0.75, 0.25, 0.2439], ["Si", 0.5, 0.5, 0.2439], ["Si", 0.75, 0.75, 0.2439], ["Si", 0.125, 0.375, 0.2033], ["Si", 0.375, 0.125, 0.2033], ["Si", 0.125, 0.875, 0.2033], ["Si", 0.375, 0.625, 0.2033], ["Si", 0.625, 0.375, 0.2033], ["Si", 0.875, 0.125, 0.2033], ["Si", 0.625, 0.875, 0.2033], ["Si", 0.875, 0.625, 0.2033], ["Si", 0.0, 0.25, 0.1626], ["Si", 0.25, 0.0, 0.1626], ["Si", 0.0, 0.75, 0.1626], ["Si", 0.25, 0.5, 0.1626], ["Si", 0.5, 0.25, 0.1626], ["Si", 0.75, 0.0, 0.1626], ["Si", 0.5, 0.75, 0.1626], ["Si", 0.75, 0.5, 0.1626], ["Si", 0.125, 0.125, 0.122], ["Si", 0.375, 0.375, 0.122], ["Si", 0.125, 0.625, 0.122], ["Si", 0.375, 0.875, 0.122], ["Si", 0.625, 0.125, 0.122], ["Si", 0.875, 0.375, 0.122], ["Si", 0.625, 0.625, 0.122], ["Si", 0.875, 0.875, 0.122], ["Si", 0.0033, 0.9985, 0.0801], ["Si", 0.2473, 0.2509, 0.0795], ["Si", 0.0024, 0.4965, 0.0796], ["Si", 0.2495, 0.7489, 0.0816], ["Si", 0.499, 0.0042, 0.083], ["Si", 0.7476, 0.2525, 0.0812], ["Si", 0.5047, 0.5019, 0.0797], ["Si", 0.7517, 0.7445, 0.0812], ["Si", 0.1266, 0.3755, 0.0354], ["Si", 0.3752, 0.1223, 0.0403], ["Si", 0.1318, 0.8725, 0.0387], ["Si", 0.3791, 0.6331, 0.0404], ["Si", 0.6325, 0.3785, 0.0374], ["Si", 0.8716, 0.1252, 0.0425], ["Si", 0.623, 0.8764, 0.0451], ["Si", 0.8742, 0.6188, 0.0392], ["Si", 0.9782, 0.2513, 0.9975], ["Si", 0.2936, 0.9595, 0.0007], ["Si", 0.9819, 0.7691, 0.9998], ["Si", 0.2791, 0.4983, 0.9963], ["Si", 0.4812, 0.2711, 0.0014], ["Si", 0.7645, 0.9802, 0.0027], ["Si", 0.4612, 0.8042, 0.0049], ["Si", 0.7742, 0.4773, 0.9913], ["O", 0.9819, 0.9856, 0.455], ["N", 0.575, 0.8073, 0.7596], ["O", 0.6392, 0.1401, 0.5228], ["O", 0.1303, 0.6223, 0.4101], ["O", 0.6412, 0.0759, 0.8784], ["N", 0.6257, 0.38, 0.8097], ["La", 0.3355, 0.0419, 0.6734], ["La", 0.6496, 0.8614, 0.8355], ["N", 0.6915, 0.0082, 0.9594], ["La", 0.2141, 0.5574, 0.4781], ["O", 0.7681, 0.4228, 0.6208], ["N", 0.8776, 0.8795, 0.9924], ["La", 0.979, 0.181, 0.7011], ["O", 0.3063, 0.0767, 0.609], ["N", 0.2537, 0.5449, 0.949], ["N", 0.7425, 0.5355, 0.9461], ["O", 0.5031, 0.9139, 0.6737], ["La", 0.8314, 0.0805, 0.9113], ["O", 0.631, 0.7179, 0.8882], ["La", 0.8018, 0.7298, 0.7478], ["La", 0.486, 0.2741, 0.476], ["O", 0.1975, 0.5214, 0.6103], ["O", 0.2828, 0.3001, 0.4427], ["La", 0.9456, 0.0448, 0.8079], ["La", 0.4386, 0.5008, 0.8043], ["La", 0.3065, 0.9104, 0.5079], ["O", 0.2358, 0.8357, 0.6461], ["La", 0.4506, 0.7236, 0.7091], ["O", 0.6322, 0.6181, 0.4203], ["N", 0.1107, 0.9151, 0.5459], ["La", 0.7668, 0.2814, 0.5582], ["O", 0.2055, 0.6907, 0.8197], ["O", 0.011, 0.1793, 0.9563], ["La", 0.4077, 0.6959, 0.9024], ["O", 0.3184, 0.1374, 0.5137], ["O", 0.7663, 0.5396, 0.7161], ["O", 0.157, 0.3372, 0.8973], ["N", 0.5079, 0.6269, 0.6202], ["O", 0.7882, 0.9178, 0.702], ["La", 0.4644, 0.1621, 0.5719], ["La", 0.9579, 0.8279, 0.5053], ["La", 0.9214, 0.5077, 0.6687], ["N", 0.8081, 0.4883, 0.5362], ["O", 0.3776, 0.3799, 0.9922], ["O", 0.4343, 0.8653, 0.859], ["La", 0.5381, 0.1856, 0.8318], ["O", 0.1414, 0.9901, 0.8396], ["La", 0.9815, 0.7261, 0.84], ["O", 0.3452, 0.5296, 0.7236], ["O", 0.424, 0.3377, 0.6205], ["O", 0.8573, 0.8954, 0.8747], ["O", 0.4394, 0.215, 0.7013], ["O", 0.9774, 0.5167, 0.7876], ["La", 0.1307, 0.7389, 0.5921], ["La", 0.4383, 0.818, 0.6061], ["O", 0.7207, 0.0425, 0.7952], ["O", 0.4716, 0.9456, 0.4537], ["La", 0.7794, 0.9714, 0.6365], ["La", 0.1633, 0.1135, 0.8981], ["O", 0.7868, 0.7637, 0.4535], ["La", 0.2844, 0.4247, 0.6648], ["O", 0.1632, 0.0695, 0.7208], ["La", 0.6967, 0.5232, 0.8713], ["O", 0.1271, 0.1371, 0.4193], ["N", 0.2695, 0.3712, 0.8028], ["O", 0.7788, 0.8332, 0.5481], ["O", 0.7344, 0.3227, 0.4514], ["La", 0.0805, 0.865, 0.701], ["O", 0.8858, 0.3688, 0.9838], ["La", 0.0382, 0.4958, 0.9366], ["O", 0.6602, 0.1554, 0.6178], ["La", 0.6191, 0.3223, 0.6604], ["O", 0.9818, 0.8377, 0.7746], ["N", 0.0215, 0.4465, 0.4529], ["O", 0.0153, 0.6641, 0.7052], ["La", 0.2915, 0.2218, 0.7555], ["N", 0.9752, 0.0275, 0.6453], ["O", 0.2499, 0.7738, 0.4518], ["La", 0.0302, 0.4612, 0.5624], ["O", 0.9768, 0.2318, 0.7739], ["O", 0.212, 0.4099, 0.525], ["O", 0.0868, 0.3577, 0.6841], ["O", 0.5089, 0.7873, 0.9583], ["O", 0.2644, 0.7956, 0.7372], ["La", 0.1266, 0.2306, 0.4935], ["N", 0.4695, 0.5114, 0.874], ["La", 0.3964, 0.5035, 0.5724], ["La", 0.6485, 0.948, 0.5025], ["O", 0.3193, 0.7174, 0.5542], ["O", 0.0618, 0.6436, 0.5204], ["O", 0.9686, 0.1768, 0.8627], ["O", 0.7794, 0.6904, 0.8171], ["O", 0.3733, 0.1632, 0.8836], ["La", 0.2956, 0.8875, 0.8057], ["O", 0.9994, 0.7034, 0.9562], ["O", 0.9525, 0.5464, 0.8764], ["O", 0.424, 0.0778, 0.7822], ["O", 0.5131, 0.3545, 0.5377], ["N", 0.6143, 0.1254, 0.4279], ["La", 0.156, 0.5984, 0.7584], ["O", 0.275, 0.9942, 0.953], ["O", 0.5087, 0.228, 0.956], ["N", 0.9892, 0.2474, 0.5509], ["O", 0.4887, 0.9343, 0.5472], ["O", 0.7812, 0.2664, 0.7052], ["La", 0.0961, 0.0836, 0.5887], ["La", 0.7377, 0.62, 0.5843], ["La", 0.3649, 0.3676, 0.9141], ["O", 0.9344, 0.6363, 0.6113], ["La", 0.798, 0.3855, 0.7657], ["O", 0.4549, 0.4871, 0.4519], ["La", 0.0647, 0.368, 0.8331], ["La", 0.6113, 0.0075, 0.7368], ["La", 0.8172, 0.5117, 0.4695], ["La", 0.4949, 0.0269, 0.9282], ["La", 0.7569, 0.7571, 0.9417]]}, "definitions": "The barrier for holes is the channel's valence edge less the insulator's, and that for electrons is the insulator's conduction edge less the channel's. By our own rule, the glass's valence edge passes over one filled level for every 20 anions, which in oxides usually puts it 0.2 to 0.7 eV under the highest, and with nitrogen can put it further. Its conduction edge passes over up to as many empty levels that are spread over fewer than ten atoms.", "run_times": ["r²SCAN and HSE06 on the channel's crystal in our DFT code (8 atoms): 26 s on 16 vCPUs (Intel Xeon).", "melt, quench and vibrations of the glass with PET-MAD, 6 runs (92 atoms): 1,346 to 2,414 s each on 4 vCPUs (AMD EPYC).", "r²SCAN relaxation of the glass in our DFT code, 6 runs (92 atoms): 142 to 926 s each on 16 vCPUs (AMD EPYC, Intel Xeon).", "levels of the glass in our DFT code, once with HSE06 and twice with dielectric-dependent PBE0, 6 runs (92 atoms): 283 to 610 s each on 16 vCPUs (AMD EPYC, Intel Xeon).", "melt and quench of the insulator on the channel with PET-MAD, 10 runs (204 atoms): 476 to 1,217 s each on 16 vCPUs (AMD EPYC, Intel Xeon).", "r²SCAN relaxation of the stack in our DFT code, 10 runs (204 atoms): 162 to 418 s each on 16 vCPUs (AMD EPYC, Intel Xeon)."]}